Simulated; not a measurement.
{"formula": "Ba2V2F11", "space_group": "P3_2", "property": "electric field gradients and quadrupole couplings", "method": {"name": "r²SCAN+U (U = 1 eV on V)", "program": "dft", "known_error": "In our tests on 74 crystals, none a known magnet or with a U, 83 quadrupole couplings lay typically 10% from the measured ones, but small ones can be far off, and in four salts with nearly degenerate d orbitals Fe's Mössbauer splittings were mostly 1.6 to 3 times too large."}, "notes": ["The gradients are for atoms at rest. Vzz is the tensor's principal value of largest size. A coupling is the size of eQVzz/h, for the isotope's tabulated quadrupole moment Q (Stone, IAEA, INDC(NDS)-0833, 2021). A site's number counts its element's sites in the structure's order.", "The gradients are those of the magnetic state, whose order, uneven filling of the orbitals or slight distortion can give a site a gradient or an asymmetry that the structure's symmetry forbids. Where it makes a site's atoms differ, the largest is given. An NQR line leaves out the hyperfine field of that order, which would split it.", "The remaining notes are on the crystal's structure and ground state.", "In our tests on five chlorides and bromides, the gap in r²SCAN with a U was up to 1.5 eV too narrow. We have tested no fluoride, whose gap may be several eV too narrow.", "r²SCAN+U can choose the wrong magnetic order, or give one to a crystal that really has none."], "caution": "Some of these results are doubtful; see the notes after them.", "values": {"sites": {"Ba1": {"Vzz_1e21_V_per_m2": -13.6, "asymmetry": 0.98, "isotope": "137Ba", "quadrupole_coupling_size_MHz": 77.7, "highest_NQR_line_MHz": 44.7}, "Ba2": {"Vzz_1e21_V_per_m2": -21.7, "asymmetry": 0.71, "isotope": "137Ba", "quadrupole_coupling_size_MHz": 124, "highest_NQR_line_MHz": 67.0}, "V1": {"Vzz_1e21_V_per_m2": 6.24, "asymmetry": 0.3, "Vzz_axis": "at 33° to its shortest bond (to F)", "isotope": "51V", "quadrupole_coupling_size_MHz": 7.85, "highest_NQR_line_MHz": 1.67}, "V2": {"Vzz_1e21_V_per_m2": -5.4, "asymmetry": 0.82, "Vzz_axis": "towards a neighbouring F", "isotope": "51V", "quadrupole_coupling_size_MHz": 6.78, "highest_NQR_line_MHz": 1.35}, "F1": {"Vzz_1e21_V_per_m2": -5.9, "asymmetry": 0.79}, "F2": {"Vzz_1e21_V_per_m2": 6.13, "asymmetry": 0.27}, "F3": {"Vzz_1e21_V_per_m2": 1.11, "asymmetry": 0.75}, "F4": {"Vzz_1e21_V_per_m2": 6.14, "asymmetry": 0.18}, "F5": {"Vzz_1e21_V_per_m2": 7.53, "asymmetry": 0.69}, "F6": {"Vzz_1e21_V_per_m2": 6.01, "asymmetry": 0.81}, "F7": {"Vzz_1e21_V_per_m2": 8.7, "asymmetry": 0.69}, "F8": {"Vzz_1e21_V_per_m2": 6.15, "asymmetry": 0.79}, "F9": {"Vzz_1e21_V_per_m2": -1.76, "asymmetry": 0.61}, "F10": {"Vzz_1e21_V_per_m2": 10.3, "asymmetry": 0.27}, "F11": {"Vzz_1e21_V_per_m2": -5.62, "asymmetry": 0.87}}}, "structure": {"cell": {"a": 9.236, "c": 10.83}, "sites": [["Ba", "3a", 0.1128, -0.0121, 0], ["Ba", "3a", 0.5147, 0.1721, 0.7573], ["V", "3a", 0.0476, 0.5574, 0.8618], ["V", "3a", 0.3425, 0.0932, 0.3734], ["F", "3a", -0.1461, 0.3625, 0.1603], ["F", "3a", 0.0853, 0.438, 0.7539], ["F", "3a", -0.0339, 0.1671, 0.4428], ["F", "3a", -0.0326, 0.646, -0.0241], ["F", "3a", 0.1177, 0.4661, 0.9909], ["F", "3a", 0.1658, 0.0003, 0.4822], ["F", "3a", 0.2495, 0.4864, 0.5224], ["F", "3a", 0.1896, 0.0424, 0.2418], ["F", "3a", 0.4333, 0.2215, 0.9782], ["F", "3a", 0.3782, 0.3268, 0.4], ["F", "3a", 0.653, 0.48, 0.5746]], "relaxed_in": "r²SCAN+U (U = 1 eV on V)", "starting_structure": "a calculated one from the Materials Project"}, "ground_state": {"method": "r²SCAN+U", "program": "dft", "energy_above_hull_meV_per_atom": 105, "magnetic_order": "ferromagnetic", "kind_of_order_is_decided_in_this_method": false}, "notes_on_the_results": {"notes": ["By Löwdin's projections, V1's d orbitals hold 2.93 electrons, and dxy + dx²−y² − (dxz + dyz)/2 − dz² is +0.53, with z along the axis of Vzz; V2's d orbitals hold 3.09 electrons, and dxy + dx²−y² − (dxz + dyz)/2 − dz² is −0.64, with z along the axis of Vzz. These counts move charge from anions to cations, so they compare only between sites with like neighbours, and to about 0.03 electron. A positive imbalance makes Vzz more positive, but uneven p orbitals, which aren't counted, often outweigh it.", "Where the asymmetry is near 1, Vzz's sign and axis say little.", "The remaining notes are on the crystal's structure and ground state.", "The crystal's relaxation moved far from the starting structure.", "The magnetic order is undecided, since the lowest states are too close to rank with confidence.", "The electrons with a U may settle in several states, and this is the lowest that a search found in this cell."]}, "run_times": {"this_property": ["r²SCAN+U single point with electric field gradients (45 atoms, 4×4×4 k-mesh, spin-polarised): 3.5 min on 16 vCPUs (Intel Xeon).", "r²SCAN+U single point (45 atoms, 4×4×4 k-mesh, spin-polarised): 5.5 min on 16 vCPUs (Intel Xeon).", "Together these used 2.4 vCPU-hours."]}}